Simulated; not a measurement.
{"formula": "Rb4CeTb3S8", "space_group": "R-3m", "property": "relaxed structure and formation energy", "method": {"name": "r²SCAN+rVV10", "program": "our DFT code", "known_error": "On compounds with a large volume per atom in our tests, it missed measured formation enthalpies by 0.06 eV per atom and volumes by 1.7% on average. Its competing phases and elements may have used any of our builds. Put on one zero, their energies agreed within 0.13 meV per atom in nine of ten, but about one magnetic run in fifty ended in another state."}, "notes": ["A learned potential took the relaxation's first steps, and DFT finished it. No distortion of lower symmetry was looked for, except any that an order of spins or orbitals brings, so the crystal may be unstable against one.", "The hull is built from a list of measured and predicted phases of these elements, in the same method. Most of those were relaxed by a learned potential and then loosely by DFT, which in a few left the potential's cell as it was.", "A label such as Rb1 counts that element's sites, in the structure's order.", "The formation energy is relative to bcc Rb, fcc Ce, hcp Tb (taken without spin, though weak 5d moments would lower that metal by about 20 meV per atom in r²SCAN with 4f frozen) and orthorhombic S₈.", "Our list of phases has no other structure of this formula, so none was compared.", "Tb is calculated as trivalent, with its 4f electrons held in the core, so their moment and levels are left out. Its PAW file is pslibrary's, regenerated with an added f projector that was set by agreement with VASP.", "Holding 4f in the core leaves false steps in formation energy from one lanthanide to the next. The energy above the hull mostly cancels these steps. r²SCAN leaves the 4f electron of trivalent Ce at the Fermi level, which can make an insulator a metal. A partly filled 4f shell has several states in r²SCAN, and a calculation can end in one that is up to 0.1 eV per atom above the lowest. A frozen 4f shell overstates the lanthanides' contraction. In our r²SCAN tests against measured cells, insulators' volumes were typically 2% too large with Pr or Nd and 1 to 2% too small with Dy to Tm, against 0.5% too large with Y, La or Lu.", "Beside the open 4f shell of trivalent Ce, Eu or Yb, the gap in r²SCAN+rVV10 usually opens at the 4f levels, and was 4 to 8 times too narrow in our tests on five oxides.", "r²SCAN+rVV10 can choose the wrong magnetic order, or give one to a crystal that really has none.", "The moment on Ce is the spin alone, without the orbital moment, which opposes the spin and is usually larger."], "caution": "Some of these results are doubtful; see the notes after them.", "structure": {"cell": {"a": 8.208, "c": 22.829}, "sites": [["Rb", "3a", 0, 0, 0], ["Rb", "9e", 0.5, 0, 0], ["Ce", "3b", 0, 0, 0.5], ["Tb", "9d", 0.5, 0, 0.5], ["S", "6c", 0, 0, 0.2313], ["S", "18h", 0.1626, 0.8374, 0.1013]], "relaxed_in": "r²SCAN+rVV10", "before_relaxation": {"source": "a calculated one from the Alexandria database", "space_group": "R-3m", "cell": {"a": 8.279, "c": 23.05}, "sites": [["Rb", "3a", 0, 0, 0], ["Rb", "9e", 0.5, 0, 0], ["Ce", "3b", 0, 0, 0.5], ["Tb", "9d", 0.5, 0, 0.5], ["S", "6c", 0, 0, 0.2307], ["S", "18h", 0.1634, 0.8366, 0.1021]]}}, "values": {"formation_energy_eV_per_atom": -2.162, "energy_above_hull_meV_per_atom": 4, "band_gap_eV": 0.66, "density_g_per_cm3": 4.55, "volume_Å3_per_atom": 27.75, "magnetic_order_without_the_4f_moments_of_Tb": "ferromagnetic", "kind_of_order_is_decided_in_this_method": false, "net_moment_without_the_4f_moments_of_Tb_μB_per_formula_unit": 1.0, "dimensions_of_bonding": 3, "is_polar": false, "nearest_neighbours_Å": {"Tb–S": 2.78, "Ce–S": 2.85, "Rb–S": 3.27}, "neighbours": {"Rb1": "6 S at 3.27 Å [RbS₆ octahedron, angles 76 to 104°]", "Rb2": "6 S (2 at 3.32 and 4 at 3.33 Å) [RbS₆ octahedron, angles 76 to 104°]", "Ce": "6 S at 2.85 Å [CeS₆ octahedron, angles 85 to 95°]", "Tb": "6 S (4 at 2.78 and 2 at 2.79 Å) [TbS₆ octahedron, angles 85 to 95°]", "S1": "3 Tb at 2.79 Å and 3 Rb at 3.32 Å", "S2": "2 Tb at 2.78 Å, 1 Ce at 2.85 Å and 3 Rb (1 at 3.27 and 2 at 3.33 Å)"}, "lowest_mixture_of_other_formulas": [{"formula": "RbTbS2", "space_group": "R-3m", "share_of_atoms": 0.75, "formation_energy_eV_per_atom": -2.179, "structure_is_from": "the Materials Project"}, {"formula": "RbCeS2", "space_group": "R-3m", "share_of_atoms": 0.25, "formation_energy_eV_per_atom": -2.128, "structure_is_from": "the Materials Project"}], "energy_above_that_mixture_meV_per_atom": 4}, "notes_on_the_results": {"notes": ["Through its 6 S, Ce shares edges with 6 Tb. Through its 6 S, Tb shares edges with 2 Ce and 4 Tb. That count leaves out Rb.", "The magnetic order is undecided, since the lowest states are too close to rank with confidence. The spins lie 8.2 Å or more apart and hardly couple, so they would be paramagnetic at all but the lowest temperatures.", "Whether the band gap is direct is left open, since the calculated cell is nearly 4 copies of a smaller one, whose bands it folds together."]}, "run_times": {"relaxation_and_ground_state": ["The learned potential PET-OMat, first guess at the structure, which DFT may not use (16 atoms): 8 s on 4 vCPUs (Intel Xeon).", "Our DFT code, r²SCAN+rVV10 single point, 2 runs (16 atoms): 13 s (3×3×3 k-mesh, light settings) and 32 s (25 k-points, spin-polarised) on 4 vCPUs (Intel Xeon).", "Our DFT code, r²SCAN+rVV10 single point, 4 runs (32 atoms, spin-polarised): from 10 s (16 k-points, light settings) to 65 s (64 k-points) on 16 vCPUs, summing to 2.1 min.", "Our DFT code, r²SCAN+rVV10 relaxation (16 atoms, 50 k-points, spin-polarised, 6 steps): 91 s on 16 vCPUs (Intel Xeon).", "Our DFT code, r²SCAN+rVV10 single point, 2 runs (16 atoms, spin-polarised): 24 s (108 k-points) and 43 s (128 k-points) on 16 vCPUs (Intel Xeon).", "Our DFT code, r²SCAN+rVV10 single point, 2 runs (16 atoms, spin-polarised, light settings): 36 s (32 k-points) and 40 s (3×3×3 k-mesh) on 4 vCPUs (Intel Xeon).", "Our DFT code, r²SCAN+rVV10 single point with band energies, 2 runs (16 atoms, 128 k-points, spin-polarised): 37 s (bands at 18 k-points) and 48 s (bands at 50 k-points) on 16 vCPUs (Intel Xeon).", "Together these used 1.8 vCPU-hours."]}}